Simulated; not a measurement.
{"formula": "CuInSeS", "space_group": "Cc", "property": "lattice thermal conductivity", "of": {"temperature_K": 300}, "method": {"name": "the phonons' Boltzmann equation with three-phonon, four-phonon and isotope scattering, and wave-like tunnelling between branches, on forces from r²SCAN", "program": "The DFT code, phono3py 4.13 and FourPhonon 1.3, with our own scripts for the force constants", "known_error": "In our test of r²SCAN near 300 K on 44 crystals that are bonded in three dimensions, it lay typically 13% above single crystals' measured values and 50% above polycrystals', and one in ten was off by a factor of 2."}, "notes": ["Se and S are ordered here on sites with like surroundings, over which a real sample may mix them at random. The conductivity is the ordered model's. Scattering by disorder is left out, so the disordered alloy's may be several times lower, above all where it mixes unlike masses.", "The conductivity is a mean over directions, for the perfect lattice as it is at 0 K, whether or not that survives to this temperature.", "The force constants were fitted to the forces in 178 randomly displaced supercells, without the long-range forces of Born charges, for which the crystal's gap in r²SCAN is too narrow.", "The strongest bonds set the cubic forces' share, which says little of a loosely held atom.", "The carriers' medians are weighted by the heat that each mode carries, and that of the free path needn't be the product of the other two. These medians follow whichever modes still carry the heat, so more scattering can raise them.", "Branches are counted from the lowest at each wavevector.", "The phonons' mesh has 1,458 wavevectors, and a listed mode's share of the heat is that of all its equivalent wavevectors together. The modes nearest Γ also stand for the longer waves that the mesh misses, so their shares, and those of the lowest frequencies, depend on the mesh. The four-phonon rates are sampled at random, so the lifetime and share of a mode that is scattered mostly that way can be far off.", "Tunnelling between branches is in the conductivity, and is left out of the shares of the heat and of the medians.", "The grains' walls are taken to scatter every phonon. The values by axis within one grain have the bulk crystal's tunnelling.", "Wavevectors q are in the reciprocal axes of the conventional cell. After ≡ comes the shortest equivalent one.", "The remaining notes are on the crystal's structure and ground state.", "r²SCAN puts Cu's and Ag's filled d levels too high, so such a compound's gap is typically 0.6 to 1.1 eV too narrow, and can close."], "values": {"conductivity_W_per_m_K": 6.6, "conductivity_by_axis_W_per_m_K": {"a": 6.6, "b": 6.0, "c": 7.2}, "isotopically_pure_conductivity_W_per_m_K": 6.6, "conductivity_in_100_nm_grains_W_per_m_K": 2.5, "conductivity_by_axis_within_one_100_nm_grain_W_per_m_K": {"a": 2.4, "b": 2.4, "c": 2.6}, "frequency_below_which_heat_is_carried_in_100_nm_grains_cm-1": {"50%": 42, "90%": 78}, "percent_of_heat_by_the_lowest_three_branches_in_100_nm_grains": 80, "lattice_thermal_diffusivity_mm2_per_s": 3.9, "isochoric_heat_capacity_MJ_per_m3_K": 1.7, "heat_carriers": {"median_free_path_nm": 260, "median_speed_km_per_s": 2.3, "median_lifetime_ps": 110, "percent_of_heat_capacity_that_carries_half_the_heat": 0.32}, "frequency_below_which_heat_is_carried_cm-1": {"50%": 28, "90%": 53}, "percent_of_heat_by_frequency_cm-1": {"0 to 20": 24, "20 to 30": 33, "30 to 40": 19, "40 to 50": 11, "50 to 60": 7, "60 to 70": 2, "70 to 80": 2, "over 80": 4}, "percent_of_heat_by_branch": {"1": 37, "2": 29, "3": 26, "4": 1, "5": 1, "6": 1, "7 to 24": 5}, "modes_that_carry_the_most_heat": [{"branch": 3, "at": "q = (1/9, 0, −1/9)", "equivalent_wavevectors": 2, "frequency_cm-1": 26, "speed_km_per_s": 4.6, "lifetime_ps": 200, "percent_of_heat": 3.8}, {"branch": 3, "at": "q = (1/9, 1/9, −1/9)", "equivalent_wavevectors": 4, "frequency_cm-1": 32, "speed_km_per_s": 4.2, "lifetime_ps": 120, "percent_of_heat": 3.3}, {"branch": 3, "at": "q = (0, 1/9, 0)", "equivalent_wavevectors": 2, "frequency_cm-1": 21, "speed_km_per_s": 4.3, "lifetime_ps": 210, "percent_of_heat": 2.9}, {"branch": 3, "at": "q = (1/9, 0, 0)", "equivalent_wavevectors": 2, "frequency_cm-1": 26, "speed_km_per_s": 4.5, "lifetime_ps": 140, "percent_of_heat": 2.7}, {"branch": 3, "at": "q = (1/9, 1/9, 0)", "equivalent_wavevectors": 4, "frequency_cm-1": 32, "speed_km_per_s": 4.2, "lifetime_ps": 94, "percent_of_heat": 2.5}, {"branch": 1, "at": "q = (1/9, 1/9, 0)", "equivalent_wavevectors": 4, "frequency_cm-1": 14, "speed_km_per_s": 2.6, "lifetime_ps": 240, "percent_of_heat": 2.5}, {"branch": 1, "at": "q = (1/9, 0, 0)", "equivalent_wavevectors": 2, "frequency_cm-1": 11, "speed_km_per_s": 2.2, "lifetime_ps": 490, "percent_of_heat": 2.2}, {"branch": 3, "at": "q = (0, 0, 1/9)", "equivalent_wavevectors": 2, "frequency_cm-1": 26, "speed_km_per_s": 4.0, "lifetime_ps": 140, "percent_of_heat": 2.1}], "heat_capacity_weighted_anharmonic_linewidth_percent_of_frequency": 3.0, "that_linewidth_without_four_phonon_scattering_percent": 1.9, "cubic_forces_at_classical_thermal_displacements_percent_of_harmonic": 23, "four_phonon_percent_of_heat_carrying_phonons_scattering": 17, "tunnelling_percent_of_conductivity": 1}, "structure": {"cell": {"a": 8.006, "b": 8.007, "c": 6.958, "beta": 125.06}, "sites": [["Cu", "4a", 0, 0.1088, 0], ["In", "4a", 0.0193, 0.3709, 0.4992], ["Se", "4a", 0.3713, 0.1419, 0.2489], ["S", "4a", 0.401, 0.3873, 0.7497]], "relaxed_in": "r²SCAN", "starting_structure": "a calculated one from the Open Quantum Materials Database"}, "ground_state": {"method": "r²SCAN", "program": "dft", "energy_above_hull_meV_per_atom": 2, "magnetic_order": "none"}, "notes_on_the_results": {"notes": ["The conductivity would be 22% higher without four-phonon scattering, and unchanged in the relaxation-time approximation.", "Our own correction for the longest sound waves, which phono3py's mesh samples poorly, gives 17% of the conductivity.", "Tunnelling isn't calculated again for the mean values without four-phonon scattering, with one isotope of each element and in grains, but is held at 0.09 W/(m K).", "By the fitted force constants, the lowest optical mode at Γ is 64 cm⁻¹, moving the atoms mostly along b, with 48% of its kinetic energy on Cu, 27% on In and 21% on Se; and the lowest mode of the waves that double the cell, at the zone-boundary point q = (1, 0, 0) ≡ (0, 1, 0), is 45 cm⁻¹, moving the atoms mostly along c, with 55% of its kinetic energy on In, 31% on Se and 10% on Cu.", "A separate calculation of its harmonic spectrum, by frozen waves, found no imaginary mode at its own wavevectors."]}, "run_times": {"this_property": ["Drawing of randomly displaced supercells: 1 s on 4 vCPUs (AMD EPYC).", "r²SCAN single point, 182 runs: from 16 s (24 atoms, 40 k-points) to 1.8 min (40 atoms, 60 k-points) on 16 vCPUs (AMD EPYC), summing to 97 min.", "phono3py and FourPhonon, phonon Boltzmann transport with three-phonon scattering and randomly sampled four-phonon processes, after a fit of force constants to given forces (8 atoms, 1,458 three-phonon q-points): 5.0 min on 16 vCPUs (AMD EPYC).", "Together these used 27 vCPU-hours."]}}